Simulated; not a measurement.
{"series": "Mn adatoms on faces of Ni", "what_changes": "the face", "about": "These values are gathered from the members' own records, and the series may have further members that aren't given here. A pair of members is compared in the methods that have both. The methods disagree on it if two put it in opposite orders, each by more than any stated margin, and it's otherwise too close to tell if one is within that margin. Signs are counted likewise. A percentage is null where the mean size is within the margin. Agreement between methods doesn't show that they're right.", "quantities": [{"quantity": "barrier for hopping, in the easiest direction, in eV", "methods_and_checks": ["Plane-wave PAW in the DFT code. Sites and paths were searched on a learned potential that was corrected to each member's first method, and were converged in every semilocal one, while any hybrid's values are single points. A barrier for hopping is the highest saddle on the lowest route that was found from the adatom's lowest site to a copy of it, less that site's energy. On flat faces, mostly of metals, r²SCAN+rVV10's barriers have a median error of 26% against 87 measurements, which misses our mark of 20%."], "members": [{"member": "Ni(100)", "RPBE": 0.463, "r²SCAN+rVV10": 0.51}, {"member": "Ni(111)", "RPBE": 0.059, "r²SCAN+rVV10": 0.075}], "agreement": {"margin": 0.02, "r²SCAN+rVV10 against RPBE": {"on_each_member's_sign": {"agree": 2, "disagree": 0}, "on_each_pair's_order": {"agree": 1, "disagree": 0}, "mean_difference": 0.0315, "mean_absolute_difference_as_percent_of_the_mean_size": 12.1, "mean_absolute_difference_in_changes_between_members_as_percent_of_their_mean_size": 7.7}}}, {"quantity": "adsorption energy, in eV", "methods_and_checks": ["Plane-wave PAW in the DFT code. Sites and paths were searched on a learned potential that was corrected to each member's first method, and were converged in every semilocal one, while any hybrid's values are single points. An adsorption energy is from the clean slab and the free atom, and is negative where the atom binds. Against 26 measured adsorption energies of metal atoms, nearly all on metals, r²SCAN+rVV10's median error is 26% (0.53 eV; always guessing the measured median gives 15%), and it binds too strongly in 21. That misses our mark of 10%."], "members": [{"member": "Ni(100)", "RPBE": -3.126, "r²SCAN+rVV10": -3.809}, {"member": "Ni(111)", "RPBE": -2.904, "r²SCAN+rVV10": -3.436}], "agreement": {"margin": 0.02, "r²SCAN+rVV10 against RPBE": {"on_each_member's_sign": {"agree": 2, "disagree": 0}, "on_each_pair's_order": {"agree": 1, "disagree": 0}, "mean_difference": -0.608, "mean_absolute_difference_as_percent_of_the_mean_size": 20.1, "mean_absolute_difference_in_changes_between_members_as_percent_of_their_mean_size": 68.0}}}]}